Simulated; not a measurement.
{"formula": "Fr3Lu(PO4)2", "space_group": "P-3m1", "property": "relaxed structure and formation energy", "method": {"name": "r²SCAN", "program": "dft", "known_error": "On oxides and halides in our tests, it missed measured formation enthalpies by 0.07 eV per atom and volumes by 1% on average."}, "notes": ["The values with spin–orbit coupling rest on a further run, with no atom moved. All the others leave it out.", "The hull is built from a list of measured and predicted phases of these elements, in the same method. Most of those were relaxed by a learned potential and then loosely by DFT, which in a few left the potential's cell as it was.", "A label such as Fr1 counts that element's sites, in the structure's order.", "Our list of phases has no other structure of this formula, so none was compared.", "Nearly all the compounds of Fr from which the hull is built are copies of like elements' compounds, so a missing competing phase is likelier than usual.", "Francium has no stable isotope, so this crystal is radioactive.", "The gap in r²SCAN is typically 20 to 30% too narrow, by our tests."], "structure": {"cell": {"a": 5.768, "c": 8.76}, "sites": [["Fr", "1a", 0, 0, 0], ["Fr", "2d", "1/3", "2/3", 0.2264], ["Lu", "1b", 0, 0, 0.5], ["P", "2d", "1/3", "2/3", 0.6967], ["O", "2d", "1/3", "2/3", 0.8714], ["O", "6i", 0.1865, 0.8135, 0.6382]], "relaxed_in": "r²SCAN", "before_relaxation": {"source": "a guess, made by putting other elements into a known structure and scaling its cell", "space_group": "P-3m1", "cell": {"a": 5.849, "c": 8.395}, "sites": [["Fr", "1a", 0, 0, 0], ["Fr", "2d", "1/3", "2/3", 0.2445], ["Lu", "1b", 0, 0, 0.5], ["P", "2d", "1/3", "2/3", 0.7201], ["O", "2d", "1/3", "2/3", 0.9079], ["O", "6i", 0.1836, 0.8164, 0.6546]]}}, "values": {"formation_energy_eV_per_atom": -2.716, "energy_above_hull_meV_per_atom": 0, "band_gap_eV": 5.18, "gap_is_direct": false, "least_direct_gap_eV": 5.31, "density_g_per_cm3": 6.8, "volume_Å3_per_atom": 18.03, "magnetic_order": "none", "formation_energy_with_spin_orbit_eV_per_atom": -2.715, "band_gap_with_spin_orbit_eV": 5.17, "least_direct_gap_with_spin_orbit_eV": 5.32, "dimensions_of_bonding": 3, "is_polar": false, "nearest_neighbours_Å": {"P–O": 1.53, "Lu–O": 2.22, "Fr–O": 3.11}, "neighbours": {"Fr1": "12 O (6 at 3.52 and 6 at 3.68 Å)", "Fr2": "10 O (1 at 3.11, 6 at 3.12 and 3 at 3.44 Å) [3 more O at 3.89 Å]", "Lu": "6 O at 2.22 Å [LuO₆ octahedron, angles 87 to 93°]", "P": "4 O (1 at 1.53 and 3 at 1.55 Å)", "O1": "1 P at 1.53 Å and 7 Fr (1 at 3.11, 3 at 3.44 and 3 at 3.52 Å)", "O2": "1 P at 1.55 Å, 1 Lu at 2.22 Å and 3 Fr (2 at 3.12 and 1 at 3.68 Å)"}, "shortest_distances_of_other_pairs_Å": {"Fr–P": 3.4, "Fr–Fr": 3.88}, "lowest_mixture_of_other_formulas": [{"formula": "Fr3PO4", "space_group": "Pnma", "share_of_atoms": 0.571, "formation_energy_eV_per_atom": -2.27, "structure_is_by_analogy": true}, {"formula": "LuPO4", "space_group": "I4_1/amd", "share_of_atoms": 0.429, "formation_energy_eV_per_atom": -3.261, "structure_is_from": "the Materials Project"}], "energy_above_that_mixture_meV_per_atom": -21}, "notes_on_the_results": {"notes": ["DFT reaches this structure both by itself and after a learned potential has taken the relaxation's first steps. No distortion of lower symmetry was looked for, except any that an order of spins or orbitals brings, so the crystal may be unstable against one.", "Through its 6 O, Lu shares corners with 6 P. Through its 4 O, P shares corners with 3 Lu. That count leaves out Fr.", "The formation energy is relative to bcc Fr (a calculated form, as the solid has never been made), hcp Lu (ferromagnetic in r²SCAN, unlike the real metal; the moments lower that metal by about 25 meV per Lu atom), black P (measured enthalpies usually start from red P or else from white P, which lies higher) and O₂ molecules.", "No moments survive from a start with parallel spins.", "The band gap is indirect, from A to Γ. The least direct gap lies at Γ."]}, "run_times": {"relaxation_and_ground_state": ["The learned potential PET-MAD, first guess at the structure, which DFT may not use (14 atoms): 11 s on 4 vCPUs (AMD EPYC).", "r²SCAN single point, 4 runs (14 atoms): from 12 s (36 k-points) to 45 s (48 k-points, spin-polarised) on 4 vCPUs (Intel Xeon), summing to 2.3 min.", "r²SCAN relaxation, 2 runs (14 atoms): 74 s (36 k-points, 7 steps) and 83 s (48 k-points, 8 steps) on 4 vCPUs (Intel Xeon).", "r²SCAN single point with band energies (14 atoms, 48 k-points, bands at 63 k-points): 8 s on 16 vCPUs (Intel Xeon).", "r²SCAN single point with band energies (14 atoms, 48 k-points, bands at 45 k-points): 30 s on 4 vCPUs (Intel Xeon).", "r²SCAN+SOC single point with band energies (14 atoms, 36 k-points, bands at 9 k-points): 40 s on 16 vCPUs (Intel Xeon).", "Together these used 35 vCPU-minutes."]}}